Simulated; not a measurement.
{"formula": "RbAg3ZrS4", "space_group": "P-43m", "property": "electric field gradients and quadrupole couplings", "method": {"name": "r²SCAN+rVV10", "program": "dft", "known_error": "In our tests on 74 crystals, 83 quadrupole couplings of various elements lay typically 10% from the measured ones, and within 25% four times in five, though small ones can be far off."}, "notes": ["The gradients are for atoms at rest. Vzz is the tensor's principal value of largest size. A coupling is the size of eQVzz/h, for the isotope's tabulated quadrupole moment Q (Stone, IAEA, INDC(NDS)-0833, 2021).", "The remaining notes are on the crystal's structure and ground state.", "r²SCAN+rVV10 puts Cu's and Ag's filled d levels too high, so such a compound's gap is typically 0.6 to 1.1 eV too narrow, and can close."], "structure": {"cell": {"a": 6.303}, "sites": [["Rb", "1a", 0, 0, 0], ["Ag", "3c", 0, 0.5, 0.5], ["Zr", "1b", 0.5, 0.5, 0.5], ["S", "4e", 0.2801, 0.2801, 0.2801]], "relaxed_in": "r²SCAN+rVV10", "starting_structure": "a calculated one from the Open Quantum Materials Database"}, "values": {"sites": {"Rb": {"Vzz_1e21_V_per_m2": 0.0}, "Ag": {"Vzz_1e21_V_per_m2": -3.88, "asymmetry": 0.0}, "Zr": {"Vzz_1e21_V_per_m2": 0.0}, "S": {"Vzz_1e21_V_per_m2": -6.41, "asymmetry": 0.0, "Vzz_axis": "along ⟨111⟩ (towards a neighbouring Zr)", "isotope": "33S", "quadrupole_coupling_size_MHz": 10.8, "highest_NQR_line_MHz": 5.38}}}, "ground_state": {"method": "r²SCAN+rVV10", "program": "dft", "energy_above_hull_meV_per_atom": 93, "magnetic_order": "none"}, "notes_on_the_results": {"notes": ["Among the atoms of S, Vzz lies along 4 different directions.", "By Löwdin's projections, S's p orbital along the axis of Vzz holds 1.62 electrons, and the two across it 1.63 each on average. These counts move charge from anions to cations, so they compare only between sites with like neighbours, and to about 0.03 electron. In our tests an imbalance of under 0.2 electron followed the gradient poorly."]}, "run_times": {"this_property": ["r²SCAN+rVV10 single point with electric field gradients (9 atoms, 256 k-points): 23 s on 4 vCPUs (Intel Xeon).", "r²SCAN+rVV10 single point (9 atoms, 256 k-points): 30 s on 4 vCPUs (Intel Xeon).", "Together these used 3.5 vCPU-minutes."]}}